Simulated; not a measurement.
{"formula": "Ba2MnS4", "space_group": "Pnma", "property": "Bader charges", "method": {"name": "r²SCAN+rVV10, with Bader's analysis of the density", "program": "our DFT code", "known_error": "In our tests on over 100 crystals, our DFT code's and VASP's mean charges of an element differed by 0.01 e in the median, and by about 0.3 e at most, in perchlorates, where our DFT code's match a calculation with all the electrons."}, "notes": ["Sites are numbered by element in the order of the structure's list, and are given only where an element's atoms differ by 0.05 e or more.", "A Bader charge is not an oxidation state: in a salt it's usually smaller, and in an alloy it also counts how the atoms share the space.", "Our own script averages the atoms' charges, and gives any maximum of the density on a bond between two like atoms of a non-metal or metalloid to those atoms.", "Electrons between the atoms, as in an electride, count as an atom's unless the density has a maximum there.", "The remaining notes are on the crystal's structure and ground state.", "Without a U, r²SCAN+rVV10 can turn an insulating sulfide or selenide with moments into a metal, as r²SCAN did GaV₄S₈ in our tests, though most such metals had no gap in HSE06 either.", "r²SCAN+rVV10 can give a metal moments that are too large, or that the real one lacks, and can choose the wrong order."], "structure": {"cell": {"a": 9.066, "b": 6.608, "c": 11.957}, "sites": [["Ba", "4c", 0.0198, 0.25, 0.1658], ["Ba", "4c", 0.3707, 0.25, 0.903], ["Mn", "4c", 0.2741, 0.25, 0.5718], ["S", "4c", 0.0129, 0.25, 0.8933], ["S", "4c", 0.1828, 0.25, 0.4037], ["S", "8d", 0.1736, 0.5118, 0.6455]], "relaxed_in": "r²SCAN+rVV10", "starting_structure": "a calculated one from the Alexandria database"}, "values": {"mean_charges_e": {"Ba": 1.51, "Mn": 1.18, "S": -1.05}, "charges_of_unlike_sites_e": {"S1": -1.15, "S2": -1.07, "S3": -0.98}, "mean_basin_volumes_Å3": {"Ba": 26.2, "Mn": 10.8, "S": 29.0}}, "ground_state": {"method": "r²SCAN+rVV10", "program": "our DFT code", "energy_above_hull_meV_per_atom": 61, "magnetic_order": "ferromagnetic"}, "run_times": {"this_property": ["Our DFT code, r²SCAN+rVV10 single point with Bader charges (28 atoms, 160 k-points, spin-polarised): 2.0 min on 16 vCPUs (AMD EPYC)."]}}